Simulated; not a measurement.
{"series": "Defects on Ga's site in GaAs, at a charge of +1, as scatterers of heat", "what_changes": "the guest", "about": "These values are gathered from the members' own records, and the series may have further members that aren't given here. A pair of members is compared in the methods that have both. The methods disagree on it if two put it in opposite orders, each by more than any stated margin, and it's otherwise too close to tell if one is within that margin. Signs are counted likewise. A percentage is null where the mean size is within the margin. Agreement between methods doesn't show that they're right.", "quantities": [{"quantity": "the thermal resistivity that 1e20 defects per cm³ add at 300 K, in m K/kW", "methods_and_checks": ["Each value is from VASP's force constants in that method, our T-matrix for one defect, and phono3py's Boltzmann equation, with our own sum over the three lowest branches. HSE06 and PBEsol take part of their force constants from r²SCAN, so the three aren't independent. Scattering by free carriers is left out, and for dopants that give them the measured added resistivity is typically four times r²SCAN's. For other impurities r²SCAN's is typically off by a factor of 1.6, either way. Both missed our pass mark of 1.5. Defects nearly always lower the conductivity, so the tally of signs says little here."], "members": [{"member": "C", "r²SCAN": 9.54, "HSE06": 9.24, "PBEsol": 9.82}, {"member": "Si", "r²SCAN": 5.02, "HSE06": 4.71, "PBEsol": 4.59}, {"member": "P", "note": "It's rough in HSE06 and PBEsol, for a reason that its own record gives.", "r²SCAN": 31.5, "HSE06": 31.5, "PBEsol": 25.4}, {"member": "Ti", "r²SCAN": 11.8, "HSE06": 11.9, "PBEsol": 16.6}, {"member": "Ge", "r²SCAN": 1.36, "HSE06": 1.27, "PBEsol": 1.35}, {"member": "Zr", "r²SCAN": 17.1, "HSE06": 16.9, "PBEsol": 22.2}, {"member": "Nb", "r²SCAN": 17.6, "HSE06": 14.2}, {"member": "Mo", "r²SCAN": 7.12, "HSE06": 7.5, "PBEsol": 9.65}, {"member": "Ru", "r²SCAN": 4.22, "HSE06": 3.9, "PBEsol": 5.34}, {"member": "Sn", "r²SCAN": 5.08, "HSE06": 4.92, "PBEsol": 5.61}, {"member": "Sb", "note": "It's rough in HSE06, for a reason that its own record gives.", "r²SCAN": 25.8, "HSE06": 24.8, "PBEsol": 23.8}, {"member": "Hf", "r²SCAN": 20.5, "HSE06": 20.3, "PBEsol": 24.6}, {"member": "Ta", "note": "It's rough in r²SCAN, for a reason that its own record gives.", "r²SCAN": 25.9}, {"member": "W", "r²SCAN": 14.2, "HSE06": 14.5, "PBEsol": 17.1}, {"member": "Ir", "note": "It's rough in every method, for a reason that its own record gives.", "r²SCAN": 35.3, "HSE06": 40.3, "PBEsol": 35.9}, {"member": "Pt", "note": "It's rough in r²SCAN, for a reason that its own record gives.", "r²SCAN": 47.9}, {"member": "Pb", "r²SCAN": 17.2, "HSE06": 16.5, "PBEsol": 18.6}], "agreement": {"all methods": {"on_each_member's_sign": {"agree": 15, "disagree": 0}, "on_each_pair's_order": {"agree": 99, "disagree": 6}}, "HSE06 against r²SCAN": {"on_each_member's_sign": {"agree": 15, "disagree": 0}, "on_each_pair's_order": {"agree": 101, "disagree": 4}, "mean_difference": -0.06, "mean_absolute_difference_as_percent_of_the_mean_size": 5.6, "mean_absolute_difference_in_changes_between_members_as_percent_of_their_mean_size": 12.1}, "PBEsol against r²SCAN": {"on_each_member's_sign": {"agree": 14, "disagree": 0}, "on_each_pair's_order": {"agree": 88, "disagree": 3}, "mean_difference": 1.06, "mean_absolute_difference_as_percent_of_the_mean_size": 15.5, "mean_absolute_difference_in_changes_between_members_as_percent_of_their_mean_size": 26.6}}}, {"quantity": "the fall in the conductivity, as a mean over directions, at 300 K with 1e20 defects per cm³, in per cent", "methods_and_checks": ["Each value is from VASP's force constants in that method, our T-matrix for one defect, and phono3py's Boltzmann equation, with our own sum over the three lowest branches. HSE06 and PBEsol take part of their force constants from r²SCAN, so the three aren't independent. Scattering by free carriers is left out, and for dopants that give them the measured added resistivity is typically four times r²SCAN's. For other impurities r²SCAN's is typically off by a factor of 1.6, either way. Both missed our pass mark of 1.5. Defects nearly always lower the conductivity, so the tally of signs says little here."], "members": [{"member": "C", "r²SCAN": 29.2, "HSE06": 30.2, "PBEsol": 26.6}, {"member": "Si", "r²SCAN": 17.8, "HSE06": 18.1, "PBEsol": 14.5}, {"member": "P", "note": "It's rough in HSE06 and PBEsol, for a reason that its own record gives.", "r²SCAN": 57.6, "HSE06": 59.7, "PBEsol": 48.4}, {"member": "Ti", "r²SCAN": 33.7, "HSE06": 35.8, "PBEsol": 37.9}, {"member": "Ge", "r²SCAN": 5.5, "HSE06": 5.6, "PBEsol": 4.8}, {"member": "Zr", "r²SCAN": 42.5, "HSE06": 44.3, "PBEsol": 45.0}, {"member": "Nb", "r²SCAN": 43.2, "HSE06": 39.9}, {"member": "Mo", "r²SCAN": 23.5, "HSE06": 26.0, "PBEsol": 26.3}, {"member": "Ru", "r²SCAN": 15.4, "HSE06": 15.5, "PBEsol": 16.5}, {"member": "Sn", "r²SCAN": 18.0, "HSE06": 18.7, "PBEsol": 17.2}, {"member": "Sb", "note": "It's rough in HSE06, for a reason that its own record gives.", "r²SCAN": 52.7, "HSE06": 53.8, "PBEsol": 46.8}, {"member": "Hf", "r²SCAN": 47.0, "HSE06": 48.8, "PBEsol": 47.6}, {"member": "Ta", "note": "It's rough in r²SCAN, for a reason that its own record gives.", "r²SCAN": 52.7}, {"member": "W", "r²SCAN": 37.9, "HSE06": 40.4, "PBEsol": 38.7}, {"member": "Ir", "note": "It's rough in every method, for a reason that its own record gives.", "r²SCAN": 60.4, "HSE06": 65.4, "PBEsol": 57.0}, {"member": "Pt", "note": "It's rough in r²SCAN, for a reason that its own record gives.", "r²SCAN": 67.4}, {"member": "Pb", "r²SCAN": 42.6, "HSE06": 43.6, "PBEsol": 40.7}], "agreement": {"margin": 1.0, "all methods": {"on_each_member's_sign": {"agree": 15, "disagree": 0}, "on_each_pair's_order": {"agree": 94, "disagree": 1, "too_close_to_tell": 10}}, "HSE06 against r²SCAN": {"on_each_member's_sign": {"agree": 15, "disagree": 0}, "on_each_pair's_order": {"agree": 100, "disagree": 0, "too_close_to_tell": 5}, "mean_difference": 1.25, "mean_absolute_difference_as_percent_of_the_mean_size": 4.8, "mean_absolute_difference_in_changes_between_members_as_percent_of_their_mean_size": 9.6}, "PBEsol against r²SCAN": {"on_each_member's_sign": {"agree": 14, "disagree": 0}, "on_each_pair's_order": {"agree": 83, "disagree": 1, "too_close_to_tell": 7}, "mean_difference": -1.13, "mean_absolute_difference_as_percent_of_the_mean_size": 8.2, "mean_absolute_difference_in_changes_between_members_as_percent_of_their_mean_size": 20.6}}}, {"quantity": "the guest's mean stiffness against being moved alone, as a change in per cent from that of the atom that it replaces", "methods_and_checks": ["Each value is from VASP's force constants in that method, our T-matrix for one defect, and phono3py's Boltzmann equation, with our own sum over the three lowest branches. HSE06 and PBEsol take part of their force constants from r²SCAN, so the three aren't independent. Scattering by free carriers is left out, and for dopants that give them the measured added resistivity is typically four times r²SCAN's. For other impurities r²SCAN's is typically off by a factor of 1.6, either way. Both missed our pass mark of 1.5."], "members": [{"member": "C", "r²SCAN": 8.0, "HSE06": 19.0, "PBEsol": 12.0}, {"member": "Si", "r²SCAN": 26.0, "HSE06": 27.0, "PBEsol": 23.0}, {"member": "P", "note": "It's rough in HSE06 and PBEsol, for a reason that its own record gives.", "r²SCAN": -17.0, "HSE06": -11.0, "PBEsol": -10.0}, {"member": "Ti", "r²SCAN": 28.0, "HSE06": 23.0, "PBEsol": 27.0}, {"member": "Ge", "r²SCAN": 19.0, "HSE06": 20.0, "PBEsol": 16.0}, {"member": "Zr", "r²SCAN": 35.0, "HSE06": 30.0, "PBEsol": 33.0}, {"member": "Nb", "r²SCAN": 48.0, "HSE06": 43.0}, {"member": "Mo", "r²SCAN": 53.0, "HSE06": 44.0, "PBEsol": 62.0}, {"member": "Ru", "r²SCAN": 76.0, "HSE06": 70.0, "PBEsol": 83.0}, {"member": "Sn", "r²SCAN": 18.0, "HSE06": 18.0, "PBEsol": 14.0}, {"member": "Sb", "note": "It's rough in HSE06, for a reason that its own record gives.", "r²SCAN": -2.0, "HSE06": 0.0, "PBEsol": -1.0}, {"member": "Hf", "r²SCAN": 47.0, "HSE06": 40.0, "PBEsol": 44.0}, {"member": "Ta", "note": "It's rough in r²SCAN, for a reason that its own record gives.", "r²SCAN": 66.0}, {"member": "W", "r²SCAN": 79.0, "HSE06": 71.0, "PBEsol": 88.0}, {"member": "Ir", "note": "It's rough in every method, for a reason that its own record gives.", "r²SCAN": 65.0, "HSE06": 61.0, "PBEsol": 74.0}, {"member": "Pt", "note": "It's rough in r²SCAN, for a reason that its own record gives.", "r²SCAN": 23.0}, {"member": "Pb", "r²SCAN": 8.0, "HSE06": 8.0, "PBEsol": 5.0}], "agreement": {"margin": 2.0, "all methods": {"on_each_member's_sign": {"agree": 14, "disagree": 0, "too_close_to_tell": 1}, "on_each_pair's_order": {"agree": 97, "disagree": 1, "too_close_to_tell": 7}}, "HSE06 against r²SCAN": {"on_each_member's_sign": {"agree": 14, "disagree": 0, "too_close_to_tell": 1}, "on_each_pair's_order": {"agree": 97, "disagree": 0, "too_close_to_tell": 8}, "mean_difference": -1.87, "mean_absolute_difference_as_percent_of_the_mean_size": 13.2, "mean_absolute_difference_in_changes_between_members_as_percent_of_their_mean_size": 18.8}, "PBEsol against r²SCAN": {"on_each_member's_sign": {"agree": 13, "disagree": 0, "too_close_to_tell": 1}, "on_each_pair's_order": {"agree": 87, "disagree": 0, "too_close_to_tell": 4}, "mean_difference": 1.93, "mean_absolute_difference_as_percent_of_the_mean_size": 13.5, "mean_absolute_difference_in_changes_between_members_as_percent_of_their_mean_size": 17.5}}}]}